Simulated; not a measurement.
{"formula": "BaCu2SnS4", "space_group": "P3_121", "property": "point defect", "of": {"defect": "S vacancy", "site": ["S", "6c", 0.0601, 0.5582, 0.0469]}, "method": {"name": "r²SCAN supercell at one k-point, searched from several starting structures in PBEsol, corrected for its size, and set against HSE06's band edges", "program": "VASP 6.6.1, with our DFT code for the band edges and the permittivity, and pydefect 0.10.1 for the correction", "known_error": "Seven anion vacancies' levels were 0.6 eV from measured ones on average; formation energies were 0.5 eV off for Schottky and Frenkel pairs, nearly all in halides, and a like calculation of neutral oxygen vacancies was 0.8 eV off."}, "notes": ["The remaining notes are on the crystal's structure and ground state.", "r²SCAN puts Cu's and Ag's filled d levels too high, so such a compound's gap is typically 0.6 to 1.1 eV too narrow, and can close."], "caution": "Some of these results are doubtful; see the notes after them.", "structure": {"cell": {"a": 6.389, "c": 15.718}, "sites": [["Ba", "3a", 0.4261, 0, "1/3"], ["Cu", "6c", 0.0635, 0.4321, 0.4214], ["Sn", "3b", 0.2945, 0, "5/6"], ["S", "6c", 0.0601, 0.5582, 0.0469], ["S", "6c", 0.1124, 0.7653, 0.502]], "relaxed_in": "r²SCAN", "starting_structure": "a calculated one from the Materials Project"}, "values": {"host_band_gap_eV": 1.6, "stable_charges": [0], "further_charges_may_be_stable": true, "transition_levels": [], "formation_energy_with_fermi_level_at_valence_band_top_eV": {"0": 0.9}, "formation_energy_with_fermi_level_in_mid_gap_eV": 0.9, "growth_for_these_energies": {"favours_the_defect": "most", "chemical_potentials_from_elements_at_0_K_eV": {"S": -0.86}, "in_equilibrium_with": ["elemental Cu", "solid BaSnS₂ from the Materials Project"]}, "opposite_growth": {"chemical_potentials_from_elements_at_0_K_eV": {"S": -0.42}, "in_equilibrium_with": ["solid Ba₂SnS₄ from the Materials Project", "solid Cu₃SnS₄ from Alexandria", "solid BaCu₃S₃ from Alexandria"], "adds_to_formation_energy_eV": 0.44}}, "ground_state": {"method": "r²SCAN", "program": "our DFT code", "energy_above_hull_meV_per_atom": 0, "magnetic_order": "none"}, "notes_on_the_results": {"notes": ["Charges from +2 to 0 were calculated, in a supercell of 72 atoms whose images lie 11.1 Å apart. There, at one mean-value k-point, away from Γ, VASP relaxed seven defect structures with PBEsol, and then, with r²SCAN, the best at each charge that the defect held. A relaxation stops, often at its first step in the second functional, once it is predicted to gain under 4 meV more in the first or 8 meV in the second, and that gain is counted. One that runs out of steps may have up to 50 meV left. The size correction (after Kumagai and Oba) uses a static permittivity of 11.2 to 11.8 by axis. Of two sites it is on the one that is lowest at a charge of +2, by 0.03 eV in PBEsol. Its other charges were started only there, and on another site its levels may differ.", "Aligned by the mean electrostatic potential, HSE06's valence-band top lies 0.64 eV below r²SCAN's, and its conduction-band bottom 0.19 eV above r²SCAN's, whose gap is 0.77 eV with the supercell's settings. These values leave out spin–orbit coupling, which narrows the ground state's gap by 0.02 eV. Unless it is said below, a deep level stays put while those edges move, so its depth changes by that edge's shift.", "The defect is neutral at every Fermi level, with no level in the gap.", "At a charge of 0, its 2 nearest Cu (at first 2.32 to 2.37 Å away) move about 0.5 Å outwards, and its nearest Sn (at first 2.43 Å away) moves about 0.45 Å inwards.", "No run was made at a negative charge, since the search stops where PBEsol shows no level of the defect's own for more electrons, so such a state isn't ruled out."]}, "run_times": {"this_property": ["Our DFT code, HSE06 single point with band energies (24 atoms, 36 k-points, bands at 1 k-point): 5.0 min on 16 vCPUs (AMD EPYC).", "Our DFT code, r²SCAN single point with band energies (24 atoms, 50 k-points, bands at 4 k-points): 34 s on 4 vCPUs (AMD EPYC).", "Our DFT code, r²SCAN DFPT Γ-point phonons, permittivity and Born charges with their ground state (24 atoms, 72 k-points, further k-points of its own for the field's response): 6.9 min on 16 vCPUs (Intel Xeon 6975P-C).", "pydefect, finite-size charge corrections, 4 runs: 3 s each on 4 vCPUs (AMD EPYC), summing to 12 s.", "Its runs, timed or not, include those on the perfect crystal, and any on an element, but not those behind its hull of competing phases."]}}